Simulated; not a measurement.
{"formula": "C26H36Cd2N2S6", "space_group": "P-1", "property": "electric field gradients and quadrupole couplings", "method": {"name": "r²SCAN+rVV10", "program": "dft", "known_error": "In our tests on 74 crystals, 83 quadrupole couplings of various elements lay typically 10% from the measured ones, and within 25% four times in five, though small ones can be far off."}, "notes": ["The gradients are for atoms at rest. Vzz is the tensor's principal value of largest size. A coupling is the size of eQVzz/h, for the isotope's tabulated quadrupole moment Q (Stone, IAEA, INDC(NDS)-0833, 2021). A site's number counts its element's sites in the structure's order.", "Our tests had no ²H, and no ¹⁴N in a molecule. Where water or a CH₃, NH₃ or NH₄ group turns, a measured coupling is an average, and can be far smaller.", "The remaining notes are on the crystal's structure and ground state.", "The gap in r²SCAN+rVV10 is typically 20 to 30% too narrow, by our tests."], "caution": "Some of these results are doubtful; see the notes after them.", "structure": {"cell": {"a": 8.664, "b": 9.319, "c": 11.225, "alpha": 105.24, "beta": 107.44, "gamma": 102.08}, "sites": [["N", "2i", 0.1419, 0.0478, 0.2813], ["H", "2i", 0.0521, 0.8782, 0.8257], ["H", "2i", 0.0116, 0.1878, 0.8032], ["H", "2i", 0.1059, -0.0281, 0.7177], ["H", "2i", 0.0283, 0.8972, 0.0805], ["H", "2i", 0.0386, 0.2235, 0.3509], ["H", "2i", 0.1229, 0.4206, 0.1917], ["H", "2i", 0.1342, 0.501, 0.8345], ["H", "2i", 0.1941, 0.8472, 0.185], ["H", "2i", 0.1132, 0.9517, 0.427], ["H", "2i", 0.2471, 0.1501, 0.4914], ["H", "2i", 0.2507, 0.5959, 0.4593], ["H", "2i", 0.3348, 0.8067, 0.7726], ["H", "2i", 0.2278, 0.1547, 0.1584], ["H", "2i", 0.3124, 0.2719, 0.3309], ["H", "2i", 0.3686, 0.7229, 0.9648], ["H", "2i", 0.3219, 0.9945, 0.4225], ["H", "2i", 0.4446, 0.6462, 0.3459], ["H", "2i", 0.386, 0.111, 0.2742], ["Cd", "2i", 0.4031, 0.3669, 0.829], ["C", "2i", -0.0052, 0.1101, 0.2716], ["C", "2i", 0.069, 0.455, 0.1072], ["C", "2i", 0.0764, 0.5002, 0.9078], ["C", "2i", 0.0844, 0.8891, 0.1782], ["C", "2i", 0.1477, 0.4541, 0.0152], ["C", "2i", 0.2119, 1.0354, 0.4161], ["C", "2i", 0.2773, 0.1547, 0.2598], ["C", "2i", 0.3599, 0.5532, 0.4775], ["C", "2i", 0.407, 0.8929, 0.8719], ["C", "2i", 0.3858, 0.4711, 0.5663], ["C", "2i", 0.4273, 0.8449, 0.9812], ["C", "2i", 0.4788, 0.0497, 0.8887], ["C", "2i", 0.4707, 0.581, 0.4128], ["S", "2i", 0.2351, 0.4341, 0.6397], ["S", "2i", 0.3243, 0.3835, 0.0348], ["S", "2i", 0.4504, 0.1082, 0.7481]], "relaxed_in": "r²SCAN+rVV10", "starting_structure": "a measured one from the Crystallography Open Database"}, "values": {"sites": {"N": {"Vzz_1e21_V_per_m2": -0.182, "asymmetry": 0.98, "isotope": "14N", "quadrupole_coupling_size_MHz": 0.09, "highest_NQR_line_MHz": 0.09}, "H1": {"Vzz_1e21_V_per_m2": 2.76, "asymmetry": 0.09, "isotope": "2H", "quadrupole_coupling_size_MHz": 0.191, "highest_NQR_line_MHz": 0.147}, "H2": {"Vzz_1e21_V_per_m2": 2.77, "asymmetry": 0.09, "isotope": "2H", "quadrupole_coupling_size_MHz": 0.191, "highest_NQR_line_MHz": 0.148}, "H3": {"Vzz_1e21_V_per_m2": 2.6, "asymmetry": 0.09, "isotope": "2H", "quadrupole_coupling_size_MHz": 0.18, "highest_NQR_line_MHz": 0.139}, "H4": {"Vzz_1e21_V_per_m2": 2.8, "asymmetry": 0.09, "isotope": "2H", "quadrupole_coupling_size_MHz": 0.194, "highest_NQR_line_MHz": 0.15}, "H5": {"Vzz_1e21_V_per_m2": 2.65, "asymmetry": 0.09, "isotope": "2H", "quadrupole_coupling_size_MHz": 0.183, "highest_NQR_line_MHz": 0.142}, "H6": {"Vzz_1e21_V_per_m2": 2.87, "asymmetry": 0.06, "isotope": "2H", "quadrupole_coupling_size_MHz": 0.199, "highest_NQR_line_MHz": 0.152}, "H7": {"Vzz_1e21_V_per_m2": 2.79, "asymmetry": 0.07, "isotope": "2H", "quadrupole_coupling_size_MHz": 0.193, "highest_NQR_line_MHz": 0.148}, "H8": {"Vzz_1e21_V_per_m2": 2.59, "asymmetry": 0.08, "isotope": "2H", "quadrupole_coupling_size_MHz": 0.179, "highest_NQR_line_MHz": 0.138}, "H9": {"Vzz_1e21_V_per_m2": 2.74, "asymmetry": 0.08, "isotope": "2H", "quadrupole_coupling_size_MHz": 0.189, "highest_NQR_line_MHz": 0.146}, "H10": {"Vzz_1e21_V_per_m2": 2.65, "asymmetry": 0.09, "isotope": "2H", "quadrupole_coupling_size_MHz": 0.183, "highest_NQR_line_MHz": 0.141}, "H11": {"Vzz_1e21_V_per_m2": 2.85, "asymmetry": 0.06, "isotope": "2H", "quadrupole_coupling_size_MHz": 0.197, "highest_NQR_line_MHz": 0.151}, "H12": {"Vzz_1e21_V_per_m2": 2.82, "asymmetry": 0.05, "isotope": "2H", "quadrupole_coupling_size_MHz": 0.195, "highest_NQR_line_MHz": 0.149}, "H13": {"Vzz_1e21_V_per_m2": 2.74, "asymmetry": 0.08, "isotope": "2H", "quadrupole_coupling_size_MHz": 0.189, "highest_NQR_line_MHz": 0.146}, "H14": {"Vzz_1e21_V_per_m2": 2.72, "asymmetry": 0.08, "isotope": "2H", "quadrupole_coupling_size_MHz": 0.188, "highest_NQR_line_MHz": 0.145}, "H15": {"Vzz_1e21_V_per_m2": 2.89, "asymmetry": 0.06, "isotope": "2H", "quadrupole_coupling_size_MHz": 0.199, "highest_NQR_line_MHz": 0.153}, "H16": {"Vzz_1e21_V_per_m2": 2.72, "asymmetry": 0.08, "isotope": "2H", "quadrupole_coupling_size_MHz": 0.188, "highest_NQR_line_MHz": 0.145}, "H17": {"Vzz_1e21_V_per_m2": 2.82, "asymmetry": 0.09, "isotope": "2H", "quadrupole_coupling_size_MHz": 0.195, "highest_NQR_line_MHz": 0.15}, "H18": {"Vzz_1e21_V_per_m2": 2.68, "asymmetry": 0.09, "isotope": "2H", "quadrupole_coupling_size_MHz": 0.185, "highest_NQR_line_MHz": 0.143}, "Cd": {"Vzz_1e21_V_per_m2": 9.62, "asymmetry": 0.37}, "C1": {"Vzz_1e21_V_per_m2": 4.07, "asymmetry": 0.09}, "C2": {"Vzz_1e21_V_per_m2": 2.56, "asymmetry": 0.18}, "C3": {"Vzz_1e21_V_per_m2": 2.58, "asymmetry": 0.15}, "C4": {"Vzz_1e21_V_per_m2": 3.98, "asymmetry": 0.15}, "C5": {"Vzz_1e21_V_per_m2": -2.47, "asymmetry": 0.38}, "C6": {"Vzz_1e21_V_per_m2": 4.18, "asymmetry": 0.11}, "C7": {"Vzz_1e21_V_per_m2": 4.3, "asymmetry": 0.09}, "C8": {"Vzz_1e21_V_per_m2": 2.44, "asymmetry": 0.16}, "C9": {"Vzz_1e21_V_per_m2": 2.49, "asymmetry": 0.16}, "C10": {"Vzz_1e21_V_per_m2": -2.35, "asymmetry": 0.56}, "C11": {"Vzz_1e21_V_per_m2": 2.46, "asymmetry": 0.22}, "C12": {"Vzz_1e21_V_per_m2": -2.44, "asymmetry": 0.41}, "C13": {"Vzz_1e21_V_per_m2": 2.34, "asymmetry": 0.21}, "S1": {"Vzz_1e21_V_per_m2": 18.9, "asymmetry": 0.47, "isotope": "33S", "quadrupole_coupling_size_MHz": 31.7, "highest_NQR_line_MHz": 16.4}, "S2": {"Vzz_1e21_V_per_m2": 17.3, "asymmetry": 0.27, "isotope": "33S", "quadrupole_coupling_size_MHz": 29.0, "highest_NQR_line_MHz": 14.7}, "S3": {"Vzz_1e21_V_per_m2": 18.4, "asymmetry": 0.6, "isotope": "33S", "quadrupole_coupling_size_MHz": 30.9, "highest_NQR_line_MHz": 16.3}}}, "ground_state": {"method": "r²SCAN+rVV10", "program": "dft", "energy_above_hull_meV_per_atom": 146, "magnetic_order": "none"}, "notes_on_the_results": {"notes": ["By Löwdin's projections, N's p orbital along the axis of Vzz holds 1.23 electrons, and the two across it 1.22 each on average. These counts move charge from anions to cations, so they compare only between sites with like neighbours, and to about 0.03 electron. In our tests an imbalance of under 0.2 electron followed the gradient poorly.", "Where the asymmetry is near 1, Vzz's sign and axis say little.", "The remaining notes are on the crystal's structure and ground state.", "The crystal's relaxation moved far from the starting structure.", "Its volume ends 6% smaller than in the measured structure from which it began."]}, "run_times": {"this_property": ["r²SCAN+rVV10 single point with electric field gradients (72 atoms, 60 k-points): 32 s on 16 vCPUs (AMD EPYC).", "r²SCAN+rVV10 single point (72 atoms, 60 k-points): 54 s on 16 vCPUs (AMD EPYC).", "Together these used 23 vCPU-minutes."]}}